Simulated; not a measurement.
{"formula": "CuAuIn2S4", "space_group": "Fmm2", "property": "point defect", "of": {"defect": "interstitial S"}, "method": {"name": "HSE06 supercell at one k-point, with the atoms held where r²SCAN left them after a search in PBEsol, and corrected for its size", "program": "VASP 6.6.1, with our DFT code for the band gap and the permittivities, our DFT code for the step to the valence-band top, and pydefect 0.10.1 for the correction", "known_error": "This sort of defect wasn't checked systematically, but donors' levels deeper than 0.1 eV were 0.3 eV from measured ones on average, and anion vacancies' 0.5 eV. Any check of this hybrid's levels against measurement, here or in the notes, used r²SCAN's step from the supercell's highest filled level to the valence-band top. None was repeated with the hybrid's own step, which is used here. That step is calculated in our DFT code, and is taken to be the same in VASP."}, "notes": ["Charges from +2 to −2 were calculated, in a supercell of 48 atoms whose images lie 10.6 Å apart. There, at one mean-value k-point, away from Γ, VASP relaxed 17 defect structures with PBEsol, and then, with r²SCAN, the best at each charge that the defect held. A relaxation stops, often at its first step in the second functional, once it is predicted to gain under 4 meV more in the first or 8 meV in the second, and that gain is counted. One that runs out of steps may have up to 50 meV left. The size correction (after Kumagai and Oba) uses a static permittivity of 10.2 to 12.8 by axis.", "Each charge's spin was chosen at a k-point that splits degenerate levels, and in PBEsol unless another came close there, so a higher one may be the true one. Only its likeliest places were calculated, so a lower one may have been missed. Only the nearest neighbours are listed, so longer bonds may be left out.", "The remaining notes are on the crystal's structure and ground state.", "r²SCAN puts Cu's and Ag's filled d levels too high, so such a compound's gap is typically 0.6 to 1.1 eV too narrow, and can close."], "structure": {"cell": {"a": 7.994, "b": 7.987, "c": 11.441}, "sites": [["Cu", "4a", 0, 0, 0], ["Au", "4a", 0, 0, 0.4008], ["In", "8b", 0.25, 0.25, 0.2263], ["S", "8c", 0, 0.2469, 0.0972], ["S", "8d", 0.2151, 0, 0.8612]], "relaxed_in": "r²SCAN", "starting_structure": "a calculated one from the Alexandria database"}, "values": {"host_band_gap_eV": 1.75, "stable_charges": [1, 0], "transition_levels": [{"charges": "+1/0", "above_valence_band_eV": 0.49, "below_conduction_band_eV": 1.27}]}, "ground_state": {"method": "r²SCAN", "program": "our DFT code", "energy_above_hull_meV_per_atom": 51, "magnetic_order": "none"}, "notes_on_the_results": {"notes": ["VASP then ran HSE06 on six of the defect's structures and on the perfect cell, with the atoms held. Those are the states that were stable in r²SCAN or might become so, and the hybrid hasn't tested any other charge. The valence-band top is the perfect cell's highest level, moved by HSE06's own step from its k-point to the true top, and the gap of 1.8 eV is HSE06's by our DFT code. These values leave out spin–orbit coupling, which hardly changes the ground state's gap. The step from the perfect cell's highest filled level to the valence-band top is 0.11 eV, by two HSE06 runs in our DFT code on r²SCAN's structures: the perfect supercell at its one k-point, and the crystal's own cell on a k-mesh. Having only one k-point shifts that level, usually downwards through the exact exchange, and counting the step from it cancels that error.", "As the Fermi level rises through the gap, the defect's charge goes from +1 to 0. (+1/0) lies 0.49 eV above the valence-band top and 1.27 eV below the conduction-band bottom. No negative state was found to be stable in the gap (though the crossing (0/−1) lies only 0.32 eV inside the conduction band).", "At a charge of 0, it has 1 S at 2.11 Å and 1 In at 2.51 Å, and one S atom has moved 0.9 Å away from it. At a charge of +1, with one unpaired electron and 68% of the atoms' spin on two S, one Au and one Cu, it has 1 S at 2.08 Å, and one S atom has moved 1.0 Å away from it."]}, "run_times": {"this_property": ["Our DFT code, r²SCAN single point (8 atoms, 4×4×4 k-mesh): 11 s on 4 vCPUs (Intel Xeon).", "Our DFT code, HSE06 single point with band energies (8 atoms, 75 k-points, bands at 1 k-point): 56 s on 16 vCPUs (Intel Xeon).", "Our DFT code, r²SCAN single point with band energies (8 atoms, 5×5×5 k-mesh, bands at 4 k-points): 10 s on 4 vCPUs (Intel Xeon).", "Our DFT code, r²SCAN DFPT Γ-point phonons, permittivity and Born charges with their ground state (8 atoms, 128 k-points, 432-point k-mesh for the density and further k-points of its own for the field's response): 2.1 min on 16 vCPUs (Intel Xeon).", "pydefect, finite-size charge corrections, 25 runs: 2 to 4 s each on 4 vCPUs, summing to 65 s.", "Our DFT code, HSE06 single point of the perfect supercell for the step to the valence-band top (48 atoms, 1 k-point): 14 s on 16 vCPUs (Intel Xeon).", "Our DFT code, HSE06 single point with band edges for the step to the valence-band top (8 atoms, 125 k-points): 16 s on 16 vCPUs (Intel Xeon).", "Its runs, timed or not, include those on the perfect crystal, and the semilocal search for the defect's structures."]}}